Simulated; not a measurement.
{"formula": "FePt5Ga2", "space_group": "Cmmm", "property": "magnetic ground state among collinear orders", "method": {"name": "r²SCAN", "program": "dft", "known_error": "On metals of V to Ni other than oxides and halides in our tests, it told rightly whether a magnet has a net moment or is an antiferromagnet in 82 of 96, made strong magnets' net moments 14% too large on average, and gave moments to 13 of 22 that have no magnetic order. Its competing phases and elements may have used any of our builds. Put on one zero, their energies agreed within 0.13 meV per atom in nine of ten, but about one magnetic run in fifty ended in another state."}, "notes": ["The moments are spins alone, and a site's is that within a sphere whose radius is about 0.4 of its atom's shortest bond.", "A label such as Pt2 counts that element's sites, in the structure's order.", "The values with spin–orbit coupling rest on a further run, with no atom moved and the spins started along c. All the others leave it out.", "r²SCAN puts the magnetic metals Cr, Fe and Co too low in energy beside many of their compounds, so one that has been made can seem unstable, most of all where that element is among its competing phases.", "Plain r²SCAN's moments in the antiferromagnetic metals that we tested were about right where the measured ones are large, but 1 to 2 μB too high where those are about 2 μB or less. Plain r²SCAN also gives moments, small or large, to many metals that have no magnetic order."], "caution": "Some of these results are doubtful; see the notes after them.", "structure": {"cell": {"a": 7.575, "b": 7.924, "c": 3.914}, "sites": [["Fe", "2a", 0, 0, 0], ["Pt", "2b", 0.5, 0, 0], ["Pt", "4e", 0.25, 0.25, 0], ["Pt", "4h", 0.2222, 0, 0.5], ["Ga", "4j", 0, 0.2704, 0.5]], "relaxed_in": "r²SCAN", "starting_structure": "a calculated one, made by putting other elements into a structure from the Materials Project or the Crystallography Open Database and relaxing it with the learned potential PET-OMat"}, "values": {"magnetic_order": "antiferromagnetic", "kind_of_order_is_decided_in_this_method": true, "net_moment_μB_per_formula_unit": 0.0, "site_moments_μB": {"Fe": [3.35, -3.35], "Pt2": [0.16, -0.16, 0.0], "Pt3": [0.16, -0.16]}, "with_spin_orbit": {"sizes_of_spin_moments_μB": {"Fe": 3.33, "Pt": {"from": 0.0, "to": 0.15}}}, "without_it_on_the_same_k_points": {"sizes_of_spin_moments_μB": {"Fe": 3.36, "Pt": {"from": 0.0, "to": 0.16}}}, "list_of_orders": [{"order": "the ground state's order (spins opposed in none of the Fe–Fe pairs at 3.92 Å and half at 5.48 Å)", "energy_meV_per_magnetic_atom": -8.1}, {"order": "parallel spins", "energy_meV_per_magnetic_atom": 0}, {"order": "spins opposed in all of the Fe–Fe pairs at 3.92 Å and half at 5.48 Å", "energy_meV_per_magnetic_atom": 31}, {"order": "spins opposed in none of the Fe–Fe pairs at 3.92 Å and all at 5.48 Å", "energy_meV_per_magnetic_atom": 51}]}, "ground_state": {"method": "r²SCAN", "program": "dft", "energy_above_hull_meV_per_atom": 17}, "notes_on_the_results": {"notes": ["By their coarse meshes of k-points, the list's energies can be several meV off.", "Spins are parallel out to 3.91 Å, and opposed in half of the Fe–Fe pairs at 5.48 Å and in half at 6.74 Å. The spins form alternating (110) layers, 5.5 Å apart.", "This is the lowest state found from seven collinear starts. The list's distances and energies, per Fe, are from rougher runs with fewer k-points, on the structure relaxed from parallel spins. With the two compared states relaxed and with the full k-points, this state lies 6.9 meV per Fe below parallel spins. The list leaves out further states, from +63 up."]}}